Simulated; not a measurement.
{"formula": "Ra2SrNpO6", "space_group": "P2_1/c", "property": "Mössbauer parameters", "of": {"nucleus": "237Np"}, "method": {"name": "r²SCAN", "program": "dft", "known_error": "In our tests its isomer shifts missed 6 measured ones by 6 mm/s on average, of a range of 92."}, "notes": ["The parameters are for atoms at rest. They are calculated with harder PAW data than usual. Velocities are for the γ ray of 59.54 keV. They are calculated without the U, on the structure and in the magnetic order that r²SCAN+U gave. The coupling is eQVzz, for the ground level's tabulated quadrupole moment Q of +3886 mb (Stone, IAEA, INDC(NDS)-0833, 2021).", "The isomer shift is against NpAl₂, from the density at the nucleus by a straight line that is fitted to the measured shifts of 6 sites. So few sites, of which only one is in a metal, make the known error itself unsure. The one of Np(VI) was missed by 16 mm/s when it was left out of the fit. We haven't compared this nucleus's calculated couplings with measured ones.", "Spin–orbit coupling is left out, which can move the gradients at and beside Np. In our tests it moved some heavy elements' by next to nothing, and Bi's in Bi₂Se₃ by over half.", "The gradients are those of the magnetic state, whose order, uneven filling of the orbitals or slight distortion can give a site a gradient or an asymmetry that the structure's symmetry forbids.", "The remaining notes are on the crystal's structure and ground state.", "Nearly all the compounds of Ra from which the hull is built are copies of like elements' compounds, so a missing competing phase is likelier than usual.", "The ground state's moments on neptunium are the spins alone, without the orbital moments that spin–orbit coupling brings. The real moments on neptunium, and their order, may be quite different, or they may vanish.", "With spin–orbit coupling a gap in r²SCAN+U is usually too narrow, so it needn't be nearer the real one than the gap without.", "r²SCAN+U can choose the wrong magnetic order, or give one to a crystal that really has none."], "caution": "The crystal's structure or ground state is in some doubt; see the notes after the results.", "values": {"sites": {"Np": {"isomer_shift_mm_per_s": -63, "quadrupole_coupling_mm_per_s": null}}}, "structure": {"cell": {"a": 6.357, "b": 6.296, "c": 10.907, "beta": 125.26}, "sites": [["Ra", "4e", 0.2559, 0.0144, 0.7508], ["Sr", "2a", 0, 0, 0], ["Np", "2d", 0.5, 0, 0.5], ["O", "4e", 0.2043, 0.0107, 0.2729], ["O", "4e", 0.2912, 0.7117, 0.036], ["O", "4e", 0.3311, 0.2506, 0.0388]], "relaxed_in": "r²SCAN+U (U = 1 eV on Np)", "starting_structure": "a guess, made by putting other elements into another crystal's structure, with its cell estimated from like compounds, by learned potentials and a fit to DFT's volumes"}, "ground_state": {"method": "r²SCAN+U", "program": "dft", "energy_above_hull_meV_per_atom": 0, "magnetic_order": "antiferromagnetic"}, "notes_on_the_results": {"notes": ["At Np the calculation gives a quadrupole coupling eQVzz of −11.85 mm/s, from Vzz = −6.06 at 50° to its shortest bond (to O) and η = 0.83, with Vzz in 10²¹ V/m².", "No quadrupole coupling is given as a value, since the f shell may be partly filled, and this calculation can't be relied on for which of its orbitals are filled.", "No hyperfine field is given, since at Np it usually comes mostly from the 5f electrons' orbital moment, which needs spin–orbit coupling.", "The remaining notes are on the crystal's structure and ground state.", "The electrons with a U may settle in several states, and this is the lowest that a search found in this cell.", "The ground state's band edges weren't searched for again with spin–orbit coupling, so its gap with that may be too wide."]}, "run_times": {"this_property": ["r²SCAN single point, 2 runs (40 atoms, spin-polarised): 53 s (54 k-points) and 97 s (18 k-points) on 16 vCPUs.", "r²SCAN single point with electric field gradients (40 atoms, 54 k-points, spin-polarised, 800 eV cutoff): 3.0 min on 16 vCPUs (AMD EPYC).", "Together these used 87 vCPU-minutes."]}}